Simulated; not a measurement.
{"formula": "Ca3FeAlHf2SiO12", "space_group": "I-42d", "property": "band gap", "method": {"name": "HSE06, without phonons or spin–orbit coupling, but for the values that name the coupling", "program": "dft", "known_error": "In our tests on 44 magnetic insulators of 3d metals, HSE06 missed the measured gap, mostly an edge of absorption, by 0.7 eV on average, and was usually too wide."}, "notes": ["Excitations within a partly filled d shell can absorb light far below this gap.", "That is with the moments along c, and is only an estimate, since a magnet's band edges may be other states in the two methods.", "Coordinates of k are in the reciprocal axes of the conventional cell.", "The remaining notes are on the crystal's structure and ground state.", "r²SCAN+U can choose the wrong magnetic order, or give one to a crystal that really has none."], "structure": {"cell": {"a": 12.568, "c": 12.394}, "sites": [["Ca", "8c", 0, 0, 0.2501], ["Ca", "8d", 0.1231, 0.25, 0.125], ["Ca", "8d", 0.6265, 0.25, 0.125], ["Fe", "8d", 0.3743, 0.25, 0.125], ["Al", "8d", 0.8745, 0.25, 0.125], ["Hf", "16e", -0.0004, 0.248, 0.8752], ["Si", "4a", 0, 0, 0], ["Si", "4b", 0, 0, 0.5], ["O", "16e", 0.0265, 0.1896, 0.7216], ["O", "16e", 0.0341, 0.6984, 0.0285], ["O", "16e", 0.0417, 0.0947, 0.4191], ["O", "16e", 0.0469, 0.5912, 0.3317], ["O", "16e", 0.1525, 0.7255, 0.8201], ["O", "16e", 0.1526, 0.2164, 0.9226]], "relaxed_in": "r²SCAN+U (U = 2.5 eV on Fe)", "starting_structure": "a calculated one from the Materials Project"}, "values": {"band_gap_eV": 4.48, "gap_type": "direct", "valence_top_at": "zone-boundary point k = (1, 0, 0)", "conduction_bottom_at": "zone-boundary point k = (1, 0, 0)", "least_direct_gap_eV": 4.48, "band_gap_with_spin_orbit_eV": 4.47, "sizes_of_the_largest_moments_within_atomic_spheres_μB": {"Fe": 3.82, "O": 0.15}}, "ground_state": {"method": "r²SCAN+U", "program": "dft", "energy_above_hull_meV_per_atom": 0, "band_gap_eV": 3.35, "band_gap_with_spin_orbit_eV": 3.34, "magnetic_order": "antiferromagnetic"}, "notes_on_the_results": {"notes": ["The conduction bands are as low at Γ, to within 0.01 eV.", "The gap with spin–orbit coupling is HSE06's, less the 0.01 eV that the coupling takes from the gap in r²SCAN+U on this structure."]}, "run_times": {"this_property": ["HSE06 single point (80 atoms, 4 k-points, spin-polarised): 90 s on 32 vCPUs (AMD EPYC)."]}}